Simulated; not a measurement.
{"formula": "Ba8RhCuAu2", "space_group": "P2/m", "property": "relaxed structure and formation energy", "method": {"name": "r²SCAN", "program": "dft", "known_error": "On alloys and other crystals with few anions or none in our tests, it missed measured formation enthalpies by 0.05 eV per atom and volumes by 1.5% on average. Its competing phases and elements may have used any of our builds. Put on one zero, their energies agreed within 0.13 meV per atom in nine of ten, but about one magnetic run in fifty ended in another state."}, "notes": ["DFT took every step of the relaxation. No distortion of lower symmetry was looked for, except any that an order of spins or orbitals brings, so the crystal may be unstable against one.", "The values with spin–orbit coupling rest on a further run, with no atom moved. All the others leave it out.", "The hull is built from a list of measured and predicted phases of these elements, in the same method. Most of those were relaxed by a learned potential and then loosely by DFT, which in a few left the potential's cell as it was.", "In our tests the cohesive energies of 22 transition metals missed by 0.4 eV per atom on average, and a compound carries its elements' errors in proportion.", "The states at the Fermi level are averaged over about 0.1 eV.", "A label such as Ba1 counts that element's sites, in the structure's order.", "The formation energy is relative to bcc Ba, fcc Rh, fcc Cu and fcc Au.", "Our list of phases has no other structure of this formula, so none was compared."], "values": {"formation_energy_eV_per_atom": -0.343, "energy_above_hull_meV_per_atom": 22, "cohesive_energy_eV_per_atom": 3.05, "band_gap_eV": 0.0, "states_at_fermi_level_per_eV_per_atom": 0.61, "unenhanced_sommerfeld_coefficient_mJ_per_K2_per_mol_of_atoms": 1.44, "density_g_per_cm3": 4.93, "volume_Å3_per_atom": 46.59, "magnetic_order": "none", "formation_energy_with_spin_orbit_eV_per_atom": -0.339, "band_gap_with_spin_orbit_eV": 0.0, "states_at_fermi_level_with_spin_orbit_per_eV_per_atom": 0.61, "dimensions_of_bonding": 3, "is_polar": false, "nearest_neighbours_Å": {"Ba–Rh": 3.08, "Ba–Au": 3.25, "Ba–Cu": 3.25}, "neighbours": {"Ba1": "1 Rh at 3.09 Å and 2 Au at 3.31 Å", "Ba2": "1 Cu at 3.25 Å and 2 Au at 3.25 Å", "Ba3": "1 Rh at 3.08 Å, 1 Cu at 3.27 Å and 1 Au at 3.32 Å", "Rh": "6 Ba (4 at 3.08 and 2 at 3.09 Å) [octahedron, angles 86 to 94°]", "Cu": "6 Ba (2 at 3.25 and 4 at 3.27 Å) [octahedron, angles 80 to 100°]", "Au": "6 Ba (2 at 3.25, 2 at 3.31 and 2 at 3.32 Å) [octahedron, angles 84 to 93°]"}, "lowest_mixture_of_other_formulas": [{"formula": "Ba2Au", "space_group": "Fd-3m", "share_of_atoms": 0.5, "formation_energy_eV_per_atom": -0.562, "structure_is_from": "Alexandria"}, {"formula": "Ba4Rh", "space_group": "P3_121", "share_of_atoms": 0.357, "formation_energy_eV_per_atom": -0.199, "structure_is_by_analogy": true}, {"formula": "BaCu3", "space_group": "R-3m", "share_of_atoms": 0.095, "formation_energy_eV_per_atom": -0.028, "structure_is_from": "Alexandria"}, {"formula": "Ba2RhCu", "space_group": "P6_3/mmc", "share_of_atoms": 0.048, "formation_energy_eV_per_atom": -0.206, "structure_is_from": "OQMD"}], "energy_above_that_mixture_meV_per_atom": 22}, "structure": {"cell": {"a": 7.623, "b": 9.538, "c": 7.689, "beta": 89.95}, "sites": [["Ba", "2m", 0.2767, 0, 0.2935], ["Ba", "2n", 0.2914, 0.5, 0.3081], ["Ba", "4o", 0.2015, 0.2366, 0.8141], ["Rh", "1a", 0, 0, 0], ["Cu", "1b", 0, 0.5, 0], ["Au", "2l", 0.5, 0.2465, 0.5]], "relaxed_in": "r²SCAN", "before_relaxation": {"source": "a calculated one from the Alexandria database", "space_group": "P2/m", "cell": {"a": 7.612, "b": 9.569, "c": 7.814, "beta": 90.02}, "sites": [["Ba", "2m", 0.2586, 0, 0.3115], ["Ba", "2n", 0.272, 0.5, 0.3235], ["Ba", "4o", 0.219, 0.2376, 0.8291], ["Rh", "1a", 0, 0, 0], ["Cu", "1b", 0, 0.5, 0], ["Au", "2l", 0.5, 0.2472, 0.5]]}}, "notes_on_the_results": {"notes": ["No lower state came from starting with parallel spins."]}, "run_times": {"relaxation_and_ground_state": ["The learned potential PET-MAD, first guess at the structure, which DFT may not use (12 atoms): 17 s on 4 vCPUs (AMD EPYC).", "r²SCAN single point, 4 runs (12 atoms): from 17 s (72 k-points, light settings) to 75 s (3×3×3 k-mesh, spin-polarised) on 4 vCPUs, summing to 2.9 min.", "r²SCAN single point, 4 runs (12 atoms, 72 k-points, spin-polarised, light settings): 9 to 18 s each on 16 vCPUs (AMD EPYC), summing to 51 s.", "r²SCAN relaxation, 7 runs (12 atoms): from 8 s (72 k-points, 2 steps) to 37 s (72 k-points, 6 steps) on 16 vCPUs, summing to 1.9 min.", "r²SCAN single point with band energies (12 atoms, 90 k-points, bands at 138 k-points): 34 s on 16 vCPUs (Intel Xeon).", "r²SCAN single point with density of states (12 atoms, 32 k-points, 256-point k-mesh for the density of states): 11 s on 16 vCPUs (AMD EPYC).", "r²SCAN+SOC single point with density of states (12 atoms, 32 k-points, 256-point k-mesh for the density of states): 57 s on 16 vCPUs (AMD EPYC).", "Together these used 84 vCPU-minutes."]}}